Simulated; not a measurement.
{"formula": "Fr2NaMoI6", "space_group": "Fm-3m", "property": "electric field gradients and quadrupole couplings", "method": {"name": "r²SCAN+U+rVV10 (U = 2.7 eV on Mo)", "program": "dft", "known_error": "In our tests on 74 crystals, none a known magnet or with a U, 83 quadrupole couplings lay typically 10% from the measured ones, but small ones can be far off, and in four salts with nearly degenerate d orbitals Fe's Mössbauer splittings were mostly 1.6 to 3 times too large."}, "notes": ["The gradients are for atoms at rest. Vzz is the tensor's principal value of largest size. A coupling is the size of eQVzz/h, for the isotope's tabulated quadrupole moment Q (Stone, IAEA, INDC(NDS)-0833, 2021).", "Spin–orbit coupling is left out, which can move the gradients at and beside I. In our tests it moved some heavy elements' by next to nothing, and Bi's in Bi₂Se₃ by over half.", "We haven't compared a gradient at Fr with measurement, so the known error doesn't cover it.", "The gradients are those of the magnetic state, whose order, uneven filling of the orbitals or slight distortion can give a site a gradient or an asymmetry that the structure's symmetry forbids. Where it makes a site's atoms differ, the largest is given. An NQR line leaves out the hyperfine field of that order, which would split it.", "The remaining notes are on the crystal's structure and ground state.", "Nearly all the compounds of Fr from which the hull is built are copies of like elements' compounds, so a missing competing phase is likelier than usual.", "r²SCAN+U+rVV10 can choose the wrong magnetic order, or give one to a crystal that really has none."], "caution": "The crystal's structure or ground state is in some doubt; see the notes after the results.", "values": {"sites": {"Fr": {"Vzz_1e21_V_per_m2": 0.013, "asymmetry": 0.0}, "Na": {"Vzz_1e21_V_per_m2": 0.0}, "Mo": {"Vzz_1e21_V_per_m2": -0.01, "asymmetry": 0.0, "isotope": "95Mo", "quadrupole_coupling_size_MHz": 0.0056, "highest_NQR_line_MHz": 0.0017}, "I": {"Vzz_1e21_V_per_m2": 38.8, "asymmetry": 0.0, "Vzz_axis": "along ⟨100⟩ (along its bonds to Mo and Na)", "isotope": "127I", "quadrupole_coupling_size_MHz": 645, "highest_NQR_line_MHz": 194}}}, "structure": {"cell": {"a": 11.842}, "sites": [["Fr", "8c", 0.25, 0.25, 0.25], ["Na", "4a", 0, 0, 0], ["Mo", "4b", 0.5, 0.5, 0.5], ["I", "24e", 0.2609, 0, 0]], "relaxed_in": "r²SCAN+U+rVV10 (U = 2.7 eV on Mo)", "starting_structure": "a guess, made by putting other elements into another crystal's structure, with its cell estimated from like compounds, by learned potentials and a fit to DFT's volumes"}, "ground_state": {"method": "r²SCAN+U+rVV10", "program": "dft", "energy_above_hull_meV_per_atom": 20, "magnetic_order": "antiferromagnetic"}, "notes_on_the_results": {"notes": ["Among the atoms of I, Vzz lies along 3 different directions.", "By Löwdin's projections, I's p orbital along the axis of Vzz holds 1.66 electrons, and the two across it 1.93 each on average. These counts move charge from anions to cations, so they compare only between sites with like neighbours, and to about 0.03 electron. In our tests such counts followed large changes of a gradient, but not always those of about 10%.", "The remaining notes are on the crystal's structure and ground state.", "The ground state's band edges weren't searched for again with spin–orbit coupling, so its gap with that may be too wide.", "The gap in r²SCAN+U+rVV10 may be too narrow, but a U on Mo or W can also open a gap in a crystal that is really a metal."]}, "run_times": {"this_property": ["r²SCAN+U+rVV10 single point with electric field gradients (20 atoms, 64 k-points, spin-polarised): 60 s on 16 vCPUs (Intel Xeon).", "r²SCAN+U+rVV10 single point (20 atoms, 64 k-points, spin-polarised): 87 s on 16 vCPUs (Intel Xeon).", "Together these used 39 vCPU-minutes."]}}